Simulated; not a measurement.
{"formula": "CeB4", "space_group": "P4/mbm", "property": "formation and cohesive energy", "units": {"formation energy": "eV per atom", "cohesive energy": "eV per atom"}, "notes": ["The measured volume is a single paper's, mostly at room temperature, and other papers' can differ from it by 1 or 2%.", "These energies are for 0 K, without zero-point motion, and without spin–orbit coupling unless their method names it.", "The starting structure is a measured one from the Crystallography Open Database, with 20 atoms in the primitive cell.", "Each ground state has the lowest of a few collinear magnetic orders, which needn't be the real crystal's.", "A method without structure_from relaxed the crystal itself. Its time sums all of its runs on this crystal, with any search of magnetic orders. A method with structure_from starts from that ground state, whose runs its time leaves out, and so does one with relaxed_again_from, which then relaxes the crystal by its own method. Runs on elements and free atoms, which many crystals share, are mostly left out too. Machines differ, so like runs' times can differ severalfold. K-points are counted before symmetry."], "calculated": {"learned potentials": [{"method": "MACE-MPA-0 (a learned potential that was trained on PBE), at its own relaxed structure and not DFT's", "program": "UPET 0.3.1; MACE 0.3.16; ASE 3.30", "values": {"formation energy": -0.644}, "vCPU_hours": 0.35, "longest_run": "The learned potentials MACE-MPA-0, PET-OMat and PET-OMATPES, relaxation in each (28 atoms): 50 s on 4 vCPUs (AMD EPYC)", "time_is_shared_with": ["PET-OMATPES", "PET-OMat"]}, {"method": "PET-OMat (a learned potential that was trained on PBE), at its own relaxed structure and not DFT's", "program": "UPET 0.3.1; MACE 0.3.16; ASE 3.30", "values": {"formation energy": -0.617}, "vCPU_hours": 0.35, "longest_run": "The learned potentials MACE-MPA-0, PET-OMat and PET-OMATPES, relaxation in each (28 atoms): 50 s on 4 vCPUs (AMD EPYC)", "time_is_shared_with": ["PET-OMATPES", "MACE-MPA-0"]}, {"method": "PET-OMATPES (a learned potential that was trained on r²SCAN), at its own relaxed structure and not DFT's", "program": "UPET 0.3.1; MACE 0.3.16; ASE 3.30", "values": {"formation energy": -0.677}, "vCPU_hours": 0.35, "longest_run": "The learned potentials MACE-MPA-0, PET-OMat and PET-OMATPES, relaxation in each (28 atoms): 50 s on 4 vCPUs (AMD EPYC)", "time_is_shared_with": ["PET-OMat", "MACE-MPA-0"]}], "the local density approximation": [{"method": "LDA", "program": "our DFT code", "notes": ["Its PAW files were made for PBE, and in tests two programs' LDA formation energies typically differed by 0.01 eV per atom, and by 0.02 in oxides."], "values": {"formation energy": -0.618}, "volume_above_measured_percent": -5.4, "magnetic_order": "none", "vCPU_hours": 0.6, "longest_run": "Our DFT code, LDA single point (20 atoms, 160 k-points, spin-polarised, light settings): 56 s on 4 vCPUs (AMD EPYC)"}], "GGAs": [{"method": "AM05", "program": "VASP 6.6.1", "values": {"formation energy": -0.632}, "volume_above_measured_percent": -3.7, "magnetic_order": "none"}, {"method": "BLYP", "program": "our DFT code", "values": {"formation energy": -0.586}, "volume_above_measured_percent": 1.9, "magnetic_order": "none", "vCPU_hours": 0.89, "longest_run": "Our DFT code, BLYP single point (20 atoms, 160 k-points, spin-polarised, light settings): 69 s on 4 vCPUs (AMD EPYC)"}, {"method": "PBE", "program": "VASP 6.6.1", "values": {"formation energy": -0.625}, "volume_above_measured_percent": -1.4, "magnetic_order": "none"}, {"method": "PBE", "program": "our DFT code", "values": {"formation energy": -0.626}, "volume_above_measured_percent": -1.4, "magnetic_order": "none", "vCPU_hours": 0.86, "longest_run": "Our DFT code, PBE single point (20 atoms, 160 k-points, spin-polarised, light settings): 70 s on 4 vCPUs (AMD EPYC)"}, {"method": "PBEsol", "program": "our DFT code", "values": {"formation energy": -0.631}, "volume_above_measured_percent": -3.5, "magnetic_order": "none", "vCPU_hours": 0.75, "longest_run": "Our DFT code, PBEsol single point (20 atoms, 160 k-points, spin-polarised, light settings): 75 s on 4 vCPUs (AMD EPYC)"}, {"method": "PBEsol", "program": "VASP 6.6.1", "values": {"formation energy": -0.631}, "volume_above_measured_percent": -3.5, "magnetic_order": "none"}, {"method": "revPBE", "program": "our DFT code", "values": {"formation energy": -0.625}, "volume_above_measured_percent": -0.1, "magnetic_order": "none", "vCPU_hours": 0.89, "longest_run": "Our DFT code, revPBE single point (20 atoms, 160 k-points, spin-polarised, light settings): 68 s on 4 vCPUs (AMD EPYC)"}, {"method": "RPBE", "program": "our DFT code", "values": {"formation energy": -0.625}, "volume_above_measured_percent": 0.4, "magnetic_order": "none", "vCPU_hours": 0.74, "longest_run": "Our DFT code, RPBE single point (20 atoms, 160 k-points, spin-polarised, light settings): 83 s on 4 vCPUs (AMD EPYC)"}], "GGAs with dispersion forces": [{"method": "BEEF-vdW", "program": "VASP 6.6.1", "values": {"formation energy": -0.623}, "volume_above_measured_percent": -0.5, "magnetic_order": "ferromagnetic"}, {"method": "optB86b-vdW", "program": "VASP 6.6.1", "values": {"formation energy": -0.635}, "volume_above_measured_percent": -1.7, "magnetic_order": "none"}, {"method": "optB88-vdW", "program": "VASP 6.6.1", "values": {"formation energy": -0.625}, "volume_above_measured_percent": -0.8, "magnetic_order": "none"}, {"method": "PBE+D3", "program": "our DFT code", "values": {"formation energy": -0.644}, "volume_above_measured_percent": -3.8, "magnetic_order": "none", "vCPU_hours": 0.78, "longest_run": "Our DFT code, PBE+D3 single point (20 atoms, 160 k-points, spin-polarised, light settings): 77 s on 4 vCPUs (AMD EPYC)"}, {"method": "rev-vdW-DF2", "program": "VASP 6.6.1", "values": {"formation energy": -0.632}, "volume_above_measured_percent": -1.9, "magnetic_order": "none"}, {"method": "revPBE+D3", "program": "our DFT code", "values": {"formation energy": -0.657}, "volume_above_measured_percent": -4.7, "magnetic_order": "none", "vCPU_hours": 0.83, "longest_run": "Our DFT code, revPBE+D3 single point (20 atoms, 160 k-points, spin-polarised, light settings): 69 s on 4 vCPUs (AMD EPYC)"}, {"method": "rVV10", "program": "VASP 6.6.1", "values": {"formation energy": -0.592}, "volume_above_measured_percent": -0.1, "magnetic_order": "none"}, {"method": "vdW-DF-cx", "program": "VASP 6.6.1", "values": {"formation energy": -0.64}, "volume_above_measured_percent": -2.1, "magnetic_order": "none"}, {"method": "vdW-DF2", "program": "VASP 6.6.1", "values": {"formation energy": -0.558}, "volume_above_measured_percent": 3.4, "magnetic_order": "ferromagnetic, undecided"}, {"method": "vdW-DF3-opt2", "program": "VASP 6.6.1", "values": {"formation energy": -0.632}, "volume_above_measured_percent": -2.3, "magnetic_order": "none"}, {"method": "BEEF-vdW, with its ensemble's spread", "program": "VASP 6.6.1", "relaxed_again_from": "r²SCAN", "magnetic_order_of_its_ground_state": "ferromagnetic", "uncertainty_of_the_calculation": {"formation energy": 0.07}, "values": {"formation energy": -0.623}}], "meta-GGAs": [{"method": "LAK", "program": "VASP 6.6.1", "values": {"formation energy": -0.623}, "volume_above_measured_percent": 1.3, "magnetic_order": "antiferromagnetic"}, {"method": "MS2", "program": "VASP 6.6.1", "notes": ["In our tests on magnetic metals, MS2's runs in VASP on one structure settled in states up to 0.17 eV per atom apart."], "values": {"formation energy": -0.613}, "volume_above_measured_percent": -2.0, "magnetic_order": "antiferromagnetic"}, {"method": "revTPSS", "program": "VASP 6.6.1", "notes": ["In our tests this functional took one or more elements, which it isn't run on, to energies that seem too low by over 0.1 eV per atom. A compound could do the same."], "values": {"formation energy": -0.664}, "volume_above_measured_percent": -3.2, "magnetic_order": "none"}, {"method": "r²SCAN", "program": "our DFT code", "values": {"formation energy": -0.666, "cohesive energy": 6.41}, "volume_above_measured_percent": -1.3, "magnetic_order": "ferromagnetic", "vCPU_hours": 4.3, "longest_run": "Our DFT code, r²SCAN single point (40 atoms, 96 k-points, spin-polarised, light settings): 95 s on 16 vCPUs (AMD EPYC)"}, {"method": "r²SCAN", "program": "VASP 6.6.1", "values": {"formation energy": -0.671, "cohesive energy": 6.4}, "volume_above_measured_percent": -1.3, "magnetic_order": "none"}, {"method": "r²SCAN+D3", "program": "our DFT code", "values": {"formation energy": -0.672}, "volume_above_measured_percent": -2.5, "magnetic_order": "ferromagnetic, too faint to trust", "vCPU_hours": 3.9, "longest_run": "Our DFT code, r²SCAN+D3 single point (20 atoms, 160 k-points, spin-polarised, light settings): 1.9 min on 16 vCPUs (Intel Xeon)"}, {"method": "r²SCAN+D4", "program": "our DFT code", "values": {"formation energy": -0.683}, "volume_above_measured_percent": -2.2, "magnetic_order": "ferromagnetic, too faint to trust", "vCPU_hours": 3.4, "longest_run": "Our DFT code, r²SCAN+D4 single point (20 atoms, 160 k-points, spin-polarised, light settings): 2.0 min on 16 vCPUs (Intel Xeon)"}, {"method": "r²SCAN+rVV10", "program": "our DFT code", "values": {"formation energy": -0.67, "cohesive energy": 6.58}, "volume_above_measured_percent": -1.8, "magnetic_order": "ferromagnetic, too faint to trust", "vCPU_hours": 4.0, "longest_run": "Our DFT code, r²SCAN+rVV10 relaxation (20 atoms, 180 k-points, spin-polarised, 6 steps): 1.9 min on 16 vCPUs (AMD EPYC)"}, {"method": "r²SCAN-L", "program": "VASP 6.6.1", "notes": ["In our tests this functional took one or more elements, which it isn't run on, to energies that seem too low by over 0.1 eV per atom. A compound could do the same."], "values": {"formation energy": -0.652}, "volume_above_measured_percent": -0.9, "magnetic_order": "none"}, {"method": "SCAN", "program": "VASP 6.6.1", "values": {"formation energy": -0.639}, "volume_above_measured_percent": -2.2, "magnetic_order": "antiferromagnetic, undecided"}], "hybrid functionals": [{"method": "B3LYP", "program": "our DFT code", "notes": ["Elemental Ce has several states of the f electrons in B3LYP, and we haven't checked that the lowest is found. So a formation energy is less sure than usual."], "values": {"formation energy": -0.577}, "volume_above_measured_percent": 3.7, "magnetic_order": "ferromagnetic", "vCPU_hours": 10.0, "longest_run": "Our DFT code, B3LYP relaxation (20 atoms, 54 k-points, spin-polarised, 6 steps): 21 min on 16 vCPUs (Intel Xeon)", "notes_on_the_results": {"notes": ["Its formation energy is from double hcp Ce (space group P6_3/mmc, ferromagnetic in the lowest state that our search found in B3LYP; B3LYP puts this form 18 meV per atom lower than fcc Ce) and α-rhombohedral B (space group R-3m)."]}}, {"method": "HSE06", "program": "our DFT code", "notes": ["Elemental Ce has several states of the f electrons in HSE06, and we haven't checked that the lowest is found. So a formation energy is less sure than usual."], "values": {"formation energy": -0.625}, "volume_above_measured_percent": 1.2, "magnetic_order": "ferromagnetic", "vCPU_hours": 9.4, "longest_run": "Our DFT code, HSE06 relaxation (20 atoms, 54 k-points, spin-polarised, 5 steps): 19 min on 16 vCPUs (Intel Xeon)", "notes_on_the_results": {"notes": ["Its formation energy is from distorted fcc Ce (space group I4/mmm, ferromagnetic in the lowest state that our search found in HSE06) and α-rhombohedral B (space group R-3m)."]}}, {"method": "HSE06+D3", "program": "our DFT code", "notes": ["Elemental Ce has several states of the f electrons in HSE06+D3, and we haven't checked that the lowest is found. So a formation energy is less sure than usual."], "values": {"formation energy": -0.688}, "volume_above_measured_percent": -2.0, "magnetic_order": "ferromagnetic", "vCPU_hours": 9.3, "longest_run": "Our DFT code, HSE06+D3 relaxation (20 atoms, 54 k-points, spin-polarised, 6 steps): 19 min on 16 vCPUs (Intel Xeon)", "notes_on_the_results": {"notes": ["Its formation energy is from distorted fcc Ce (space group I4/mmm, ferromagnetic in the lowest state that our search found in HSE06+D3) and α-rhombohedral B (space group R-3m)."]}}, {"method": "HSEsol", "program": "our DFT code", "notes": ["Elemental Ce has several states of the f electrons in HSEsol, and we haven't checked that the lowest is found. So a formation energy is less sure than usual."], "values": {"formation energy": -0.644}, "volume_above_measured_percent": -0.4, "magnetic_order": "ferromagnetic", "vCPU_hours": 11, "longest_run": "Our DFT code, HSEsol relaxation (20 atoms, 54 k-points, spin-polarised, 5 steps): 23 min on 16 vCPUs (AMD EPYC)", "notes_on_the_results": {"notes": ["Its formation energy is from fcc Ce (space group Fm-3m, ferromagnetic in the lowest state that our search found in HSEsol) and α-rhombohedral B (space group R-3m)."]}}, {"method": "PBE0", "program": "our DFT code", "notes": ["Elemental Ce has several states of the f electrons in PBE0, and we haven't checked that the lowest is found. So a formation energy is less sure than usual."], "values": {"formation energy": -0.55}, "volume_above_measured_percent": -4.0, "magnetic_order": "none", "vCPU_hours": 7.5, "longest_run": "Our DFT code, PBE0 relaxation (20 atoms, 54 k-points, spin-polarised, 7 steps): 6.7 min on 16 vCPUs (AMD EPYC)", "notes_on_the_results": {"notes": ["Its formation energy is from double hcp Ce (space group P6_3/mmc, ferromagnetic in the lowest state that our search found in PBE0; PBE0 puts this form 16 meV per atom lower than fcc Ce) and α-rhombohedral B (space group R-3m)."]}}, {"method": "r²SCAN0", "program": "our DFT code", "notes": ["Elemental Ce has several states of the f electrons in r²SCAN0, and we haven't checked that the lowest is found. So a formation energy is less sure than usual."], "values": {"formation energy": -0.668}, "volume_above_measured_percent": 2.0, "magnetic_order": "ferromagnetic", "vCPU_hours": 10, "longest_run": "Our DFT code, r²SCAN0 relaxation (20 atoms, 54 k-points, spin-polarised, 6 steps): 21 min on 16 vCPUs (AMD EPYC)", "notes_on_the_results": {"notes": ["Its formation energy is from distorted fcc Ce (space group I4/mmm, ferromagnetic in the lowest state that our search found in r²SCAN0) and α-rhombohedral B (space group R-3m)."]}}, {"method": "r²SCANh", "program": "our DFT code", "notes": ["Elemental Ce has several states of the f electrons in r²SCANh, and we haven't checked that the lowest is found. So a formation energy is less sure than usual."], "values": {"formation energy": -0.665}, "volume_above_measured_percent": 1.0, "magnetic_order": "ferromagnetic", "vCPU_hours": 6.5, "longest_run": "Our DFT code, r²SCANh relaxation (20 atoms, 54 k-points, spin-polarised, 6 steps): 7.8 min on 16 vCPUs (AMD EPYC)", "notes_on_the_results": {"notes": ["Its formation energy is from double hcp Ce (space group P6_3/mmc, ferrimagnetic in the lowest state that our search found in r²SCANh; r²SCANh puts this form 228 meV per atom lower than fcc Ce) and α-rhombohedral B (space group R-3m)."]}}], "the RPA": [{"method": "RPA", "program": "VASP 6.6.1", "structure_from": "r²SCAN", "magnetic_order_of_its_ground_state": "ferromagnetic", "uncertainty_of_the_calculation": {"formation energy": 0.03}, "notes": ["The RPA's orbitals, r²SCAN's and not PBEsol's, were chosen here partly because they matched measured energies and volumes slightly better, in tests that may have included this crystal."], "values": {"formation energy": -0.64}}]}, "without_a_value": [{"methods": ["r²SCAN in ABINIT"], "why": "Our set-up doesn't run it."}, {"methods": ["OFR2 in VASP"], "why": "Our set-up doesn't run it."}, {"methods": ["AFQMC on cohesion, on r²SCAN in our DFT code"], "why": "Our set-up doesn't run it: This set-up of AFQMC has no energy for a free atom of Ce."}, {"methods": ["diffusion Monte Carlo on cohesion, on r²SCAN in our DFT code"], "why": "Our set-up doesn't run it: This tool has no energy for a free atom of Ce."}]}